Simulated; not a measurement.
{"formula": "Pb2(SO4)F2", "space_group": "C2/c", "property": "point defect", "of": {"defect": "N on O's site", "site": ["O", "8f", 0.0899, 0.3609, 0.2874]}, "method": {"name": "r²SCAN supercell at one k-point, searched from several starting structures in PBEsol, corrected for its size, and set against HSE06's band edges", "program": "VASP 6.6.1, with our DFT code for the band edges and the permittivity, and pydefect 0.10.1 for the correction", "known_error": "Twenty-four acceptors' levels were 0.26 eV from measured ones on average, and mostly too deep; formation energies were 0.5 eV off for Schottky and Frenkel pairs, nearly all in halides, and a like calculation of neutral oxygen vacancies was 0.8 eV off."}, "notes": ["Charges from +1 to −1 were calculated, in a supercell of 54 atoms whose images lie 9.6 Å apart. There, at one mean-value k-point, away from Γ, VASP relaxed twelve defect structures with PBEsol, and then, with r²SCAN, the best at each charge that the defect held. A relaxation stops, often at its first step in the second functional, once it is predicted to gain under 4 meV more in the first or 8 meV in the second, and that gain is counted. One that runs out of steps may have up to 50 meV left. The size correction (after Kumagai and Oba) uses a static permittivity of 20 to 40 by axis. Of two sites it is on the one that is lowest at a charge of −1, by 0.04 eV in PBEsol. Its other charges were started only there, and on another site its levels may differ.", "Each charge's spin was chosen at a k-point that splits degenerate levels, and in PBEsol unless another came close there, so a higher one may be the true one. Only the nearest neighbours are listed, so longer bonds may be left out. In such a compound of Pb, HSE06's gap may be too wide as well as too narrow, and the levels' depths err with it. The edges' error also passes into the formation energies of charged states, and of those with a shallow or localised carrier.", "The remaining notes are on the crystal's structure and ground state.", "The gap in r²SCAN is typically 20 to 30% too narrow, by our tests.", "With spin–orbit coupling a gap in r²SCAN is usually too narrow, so it needn't be nearer the real one than the gap without."], "caution": "Some of these results are doubtful; see the notes after them.", "values": {"host_band_gap_eV": 5.05, "stable_charges": [1, 0, -1], "transition_levels": [{"charges": "+1/0", "above_valence_band_eV": 0.66, "below_conduction_band_eV": 4.39}, {"charges": "0/-1", "above_valence_band_eV": 1.32, "below_conduction_band_eV": 3.73}], "formation_energy_with_fermi_level_at_valence_band_top_eV": {"+1": 2.94, "0": 3.61, "-1": 4.93}, "formation_energy_with_fermi_level_in_mid_gap_eV": 2.4, "growth_for_these_energies": {"favours_the_defect": "most", "chemical_potentials_from_elements_at_0_K_eV": {"N": -1.03, "O": -2.06}, "in_equilibrium_with": ["N₂ gas at 1000 K and 1 bar", "solid PbF₂ from the Materials Project", "solid PbS from the Materials Project"]}, "unpaired_electrons": {"+1": 2, "0": 1, "-1": 0}, "capture_of_a_carrier": {"charge_before": 0, "captures": "electron", "zero_phonon_line_eV": 3.73, "relaxation_energy_eV": 1.49, "mean_phonon_energy_meV": 70, "huang_rhys_factor": null, "classical_barrier_to_nonradiative_capture_eV": 0.84, "emission_peak_if_radiative_eV": 2.24, "emission_width_at_300_K_eV": 0.81}}, "structure": {"cell": {"a": 14.317, "b": 4.434, "c": 8.643, "beta": 107.91}, "sites": [["Pb", "8f", 0.155, -0.0118, 0.0765], ["S", "4e", 0, 0.5463, 0.25], ["O", "8f", -0.0054, 0.2562, 0.6077], ["O", "8f", 0.0899, 0.3609, 0.2874], ["F", "8f", 0.2471, 0.4677, 0.1209]], "relaxed_in": "r²SCAN", "starting_structure": "a measured one from the Crystallography Open Database"}, "ground_state": {"method": "r²SCAN", "program": "our DFT code", "energy_above_hull_meV_per_atom": 0, "magnetic_order": "none"}, "notes_on_the_results": {"notes": ["Aligned by the mean electrostatic potential, HSE06's valence-band top lies 0.54 eV below r²SCAN's, and its conduction-band bottom 0.25 eV above r²SCAN's, whose gap is 4.26 eV with the supercell's settings. These values leave out spin–orbit coupling, which narrows the ground state's gap by 0.52 eV. Unless it is said below, a deep level stays put while those edges move, so its depth changes by that edge's shift.", "At a charge of −1, it has 1 S at 1.52 Å, where O had 1 S at 1.48 Å. At a charge of 0, with one unpaired electron and 71% of the atoms' spin on one N, it has 1 S at 1.57 Å, where O had 1 S at 1.48 Å. At a charge of +1, with two unpaired electrons and 70% of the atoms' spin on one N, it has 1 S at 1.64 Å, where O had 1 S at 1.48 Å.", "At a charge of 0 the defect can capture an electron from the conduction-band bottom, which frees 3.73 eV. The atoms then move, by 5.9 amu^½ Å in mass-weighted distance, and give 1.49 eV to phonons, so the emission peaks at 2.24 eV. Of that relaxation, 0.51 eV is the correction for the cell's size, mostly for the ions' polarisation beyond it. The motion and its forces are only those within the cell. By the forces that set off that motion, the phonons' mean energy is 70 meV, and so the Huang–Rhys factor is 21. That makes the band 0.76 eV wide at half its height in the cold, and 0.81 eV at 300 K. The two states' parabolas cross 0.84 eV up, which is the classical barrier to capture without light. Any error in HSE06's gap passes into these energies. Stiff modes rule the phonons' mean energy, and far softer ones the atoms' motion, so that Huang–Rhys factor can't be trusted. The electron is taken from its band's edge, though by this method it first traps itself in this crystal, by 0.77 eV, which would lower the zero-phonon line by as much. In our tests in GaN, this method's emission peaks were 0.15 to 0.9 eV too low.", "F₂, N₂ and O₂ are taken as no richer than at 1000 K and 1 bar, and all else is at 0 K. With the Fermi level less than 0.12 eV below the conduction-band bottom its energy is below zero, so it would form until it had pushed the Fermi level back."]}, "run_times": {"this_property": ["Our DFT code, r²SCAN single point (18 atoms, 36 k-points): 10 s on 4 vCPUs (AMD EPYC).", "Our DFT code, r²SCAN single point (18 atoms, 144 k-points): 8 s on 16 vCPUs (AMD EPYC).", "Our DFT code, HSE06 single point with band energies (18 atoms, 30 k-points, bands at 3 k-points): 94 s on 16 vCPUs (AMD EPYC).", "Our DFT code, r²SCAN single point with band energies (18 atoms, 80 k-points, bands at 4 k-points): 16 s on 4 vCPUs (AMD EPYC).", "Our DFT code, r²SCAN DFPT Γ-point phonons, permittivity and Born charges with their ground state (18 atoms, 36 k-points, further k-points of its own for the field's response): 27 s on 16 vCPUs (AMD EPYC).", "pydefect, finite-size charge corrections, 13 runs: 2 to 4 s each on 4 vCPUs (AMD EPYC), summing to 32 s.", "Its runs, timed or not, include those on the perfect crystal, and any on an element, but not those behind its hull of competing phases."]}}